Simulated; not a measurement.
{"formula": "LaRu2PN", "space_group": "Cmcm", "property": "electron–phonon coupling and superconductivity", "method": {"name": "Harmonic phonons and their coupling to the electrons by linear response in r²SCAN, without spin–orbit coupling, and then the isotropic Eliashberg equations, with an assumed μ* of 0.13, the conventional value (arXiv:cond-mat/9604124), which we take at the phonons' root mean square energy", "program": "dft", "known_error": "In our tests on 39 superconductors it gave 0.3 to 5.5 times the measured transition temperature, and typically 1.3 times, on 20 its λ was typically 1.5 times the value inferred from experiment, and a few metals that hardly superconduct, or don't, got transitions of up to 12 K."}, "notes": ["The mesh of phonons stands for a supercell 11 Å wide. The electrons' smearing of 0.4 eV, with which the phonons were calculated, can hide a weak charge-density wave. For the sums over the Fermi surface, the phonons and their coupling were interpolated onto a much denser mesh.", "Our own script gets the gap at 0 K, which is Δ and not 2Δ, from the isotropic transition by Mitrović's fit, the coherence length from that gap, and the penetration depth from λ and the plasma energy, as means over directions for a crystal without defects."], "values": {"electron_phonon_coupling_lambda": 0.85, "lambda_by_the_element_that_moves": {"La": 0.2, "Ru": 0.41, "P": 0.11, "N": 0.12}, "three_lowest_branches_share_of_lambda_percent": 26, "most_strongly_coupled_share_of_the_zone_that_gives_half_of_lambda_percent": 44, "superconducting_temperature_K": 8.2, "superconducting_temperature_at_other_mu_star_K": {"0.10": 10, "0.16": 6.3}, "superconducting_temperature_anisotropic_K": 8.6, "superconducting_temperature_by_mcmillans_formula_K": 8.9, "superconducting_temperature_by_allen_and_dynes_formula_K": 9.4, "superconducting_gap_meV": 1.3, "gap_spread_percent": 33, "london_penetration_depth_nm": 72, "coherence_length_nm": 32, "sommerfeld_coefficient_with_phonon_enhancement_mJ_per_K2_per_mol_of_formula_units": 13, "states_of_both_spins_at_fermi_level_per_eV_per_atom": 0.61, "plasma_energy_eV": 3.7, "root_mean_square_fermi_speed_1e6_m_per_s": 0.36, "coupling_weighted_logarithmic_mean_phonon_energy_meV": 18, "coupling_weighted_root_mean_square_phonon_energy_meV": 26, "lambda_times_mean_square_phonon_energy_meV2": 560, "phonon_energy_below_which_half_of_lambda_lies_meV": 16, "highest_phonon_energy_meV": 88}, "structure": {"cell": {"a": 3.805, "b": 11.257, "c": 7.098}, "sites": [["La", "4c", 0, 0.4571, 0.25], ["Ru", "8f", 0, 0.1688, 0.0535], ["P", "4c", 0, 0.7287, 0.25], ["N", "4a", 0, 0, 0]], "relaxed_in": "r²SCAN", "starting_structure": "a calculated one, made by putting other elements into a structure from the Materials Project or the Crystallography Open Database and relaxing it with the learned potential PET-OMat"}, "ground_state": {"method": "r²SCAN", "program": "dft", "energy_above_hull_meV_per_atom": 188, "magnetic_order": "none"}, "notes_on_the_results": {"notes": ["The anisotropic transition temperature is from equations that let the gap vary over the Fermi surface, and follow the density of states away from the Fermi level. At a quarter of that temperature, the middle 90% of the states at the Fermi level have gaps of 1.13 to 1.58 meV, a spread of 33% of their mean.", "With an eighth of the points on the mesh for the Fermi surface, λ comes out 1% lower, and the transition 0.2 K lower. The full mesh's density of states is within 3% of the converged one. The phonons' own mesh wasn't refined. At q = (0, 1, 0), q = (0, 1, 0.5), q = (0.5, 0.5, 0) and q = (0.5, 0.5, 0.5) in the reciprocal axes of the cell that is given, where a distortion would double the primitive cell, the phonons are merely interpolated, so an instability there could be missed."]}, "run_times": {"this_property": ["r²SCAN single point, 2 runs (10 atoms): 7 s (72 k-points) and 36 s (540 k-points) on 4 vCPUs (Intel Xeon).", "r²SCAN relaxation (10 atoms, 240 k-points, 2 steps): 10 s on 16 vCPUs (Intel Xeon).", "r²SCAN DFPT electron–phonon coupling with its ground state, Boltzmann resistivity and Eliashberg equations (10 atoms, 270 k-points, 10-point q-mesh, 5,120-point fine k- and q-mesh): 74 min on 60 vCPUs (Intel Xeon).", "Together these used 74 vCPU-hours."]}}